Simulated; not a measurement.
{"formula": "MnPt5", "space_group": "Cmmm", "property": "Raman spectrum", "method": {"name": "harmonic modes at Γ, from force constants by displacements in r²SCAN", "program": "The DFT code, with our own scripts for the modes and their symmetries", "known_error": "In our tests on 8 metals, half of 23 measured Raman lines were met within 2.1%, but three were 13 to 15% off."}, "notes": ["The lines' areas aren't calculated.", "Scattering by magnons is left out.", "The k-points can move a metal's low modes far: in our tests a denser mesh raised one by half in one metal, and made a large imaginary one real in another.", "The values leave out spin–orbit coupling.", "The remaining notes are on the crystal's structure and ground state.", "r²SCAN can give a metal moments that are too large, or that the real one lacks, and can choose the wrong order."], "caution": "Some of these results are doubtful; see the notes after them.", "values": {"lines_allowed_by_symmetry": 6, "strongest_line_cm-1": null, "strongest_line_percent_of_area": null, "strongest_line_efficiency_1e-9_per_cm_per_sr": null, "total_efficiency_1e-9_per_cm_per_sr": null, "lines": [{"frequency_cm-1": 94, "symmetry": "B1g", "kinetic_energy_and_motion": "Pt 100%"}, {"frequency_cm-1": 94, "symmetry": "B3g", "kinetic_energy_and_motion": "Pt 100%"}, {"frequency_cm-1": 120, "symmetry": "Ag", "kinetic_energy_and_motion": "Pt 100%"}, {"frequency_cm-1": 154, "symmetry": "B3g", "kinetic_energy_and_motion": "Pt 100%"}, {"frequency_cm-1": 155, "symmetry": "Ag", "kinetic_energy_and_motion": "Pt 100%"}, {"frequency_cm-1": 174, "symmetry": "B1g", "kinetic_energy_and_motion": "Pt 100%"}], "optical_modes_by_where_symmetry_allows_them": {"Raman": "2Ag + 2B1g + 2B3g", "infrared": "3B1u + 3B2u + 3B3u"}}, "structure": {"cell": {"a": 3.907, "b": 11.85, "c": 3.913}, "sites": [["Mn", "2a", 0, 0, 0], ["Pt", "2c", 0.5, 0, 0.5], ["Pt", "4i", 0, 0.3394, 0], ["Pt", "4j", 0, 0.1672, 0.5]], "relaxed_in": "r²SCAN", "starting_structure": "a calculated one from the Alexandria database"}, "ground_state": {"method": "r²SCAN", "program": "dft", "energy_above_hull_meV_per_atom": 0, "magnetic_order": "ferromagnetic"}, "notes_on_the_results": {"notes": ["In r²SCAN the crystal has no gap, so any laser would be in resonance.", "A separate calculation of its harmonic spectrum, by frozen waves, found no imaginary mode at its own wavevectors."]}, "run_times": {"this_property": ["r²SCAN finite-difference Γ-point phonons with their ground state (6 atoms, 972 k-points, spin-polarised): 5.3 min on 16 vCPUs (AMD EPYC)."]}}